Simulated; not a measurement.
{"formula": "Cs4CaMg3F12", "space_group": "R-3m", "property": "Seebeck coefficient against doping and temperature", "of": {"carriers": "electrons"}, "method": {"name": "Boltzmann equation at a constant relaxation time, on r²SCAN's bands with spin–orbit coupling", "program": "The DFT code and BoltzTraP2 26.3.1", "known_error": "In our only tests with gaps over 1 eV in r²SCAN, on three oxides and TiCoSb, whose gaps reach 2.2 eV, it fell short of all 14 measured coefficients, typically by a third. Our checks add no k-points between the lines that a note describes, so a value can occasionally be off by several times what they show, above all where many bands cross near an edge, as in a supercell."}, "notes": ["Each mass is that of one parabolic band with as many electrons and the same conductivity or Seebeck coefficient.", "The values without an axis are for grains of all orientations side by side.", "While one sign of carrier conducts, the coefficient depends on how the relaxation time changes with energy, and not on its length. The second set of values has scattering in proportion to the density of states, which in doped crystals missed measurements by more, nearly always falling short, and sometimes had the wrong sign.", "The highest power factor is sought among the dopings of 10¹⁷ to 10²¹ per cm³ that give the coefficient the carriers' own sign, and leave the Fermi level within 0.5 eV of the gap.", "Doping only moves the Fermi level in the static crystal's bands, which is crude at 10²¹ per cm³. Phonon drag and polarons are left out, and whether the crystal can be so doped or so heated isn't calculated.", "The remaining notes are on the crystal's structure and ground state.", "The gap of a halide in r²SCAN is typically 25 to 35% too narrow, by our tests."], "caution": "Some of these results are doubtful; see the notes after them.", "structure": {"cell": {"a": 6.236, "c": 29.892}, "sites": [["Cs", "6c", 0, 0, 0.1313], ["Cs", "6c", 0, 0, 0.2835], ["Ca", "3a", 0, 0, 0], ["Mg", "3b", 0, 0, 0.5], ["Mg", "6c", 0, 0, 0.409], ["F", "18h", 0.1383, 0.8617, 0.4565], ["F", "18h", 0.1573, 0.8427, 0.6246]], "relaxed_in": "r²SCAN", "starting_structure": "a measured one from the Crystallography Open Database"}, "values": {"net_doping_per_cm3": [1e+18, 1e+19, 1e+20, 1e+21], "seebeck_coefficient_microvolt_per_K": {"300 K": [-393, -203, -63, null], "600 K": [-483, -288, -116, null], "900 K": [-536, -339, -157, null]}, "seebeck_coefficient_with_scattering_by_density_of_states_microvolt_per_K": {"300 K": [-349, -163, -40, null], "600 K": [-436, -242, -80, null], "900 K": [-487, -291, -114, null]}, "seebeck_coefficient_by_axis_microvolt_per_K": {"a": {"300 K": [-393, -203, -63, null], "600 K": [-483, -287, -116, null], "900 K": [-536, -339, -156, null]}, "c": {"300 K": [-393, -204, -63, null], "600 K": [-484, -288, -117, null], "900 K": [-537, -340, -158, null]}}, "conductivity_over_relaxation_time_1e18_per_ohm_m_s": {"300 K": [0.061, 0.6, 5.8, null], "600 K": [0.059, 0.59, 5.7, null], "900 K": [0.057, 0.57, 5.6, null]}, "conductivity_over_relaxation_time_by_axis_1e18_per_ohm_m_s": {"a": {"300 K": [0.059, 0.58, 5.6, null], "600 K": [0.057, 0.57, 5.5, null], "900 K": [0.055, 0.55, 5.3, null]}, "c": {"300 K": [0.065, 0.64, 6.2, null], "600 K": [0.063, 0.63, 6.1, null], "900 K": [0.062, 0.61, 6.0, null]}}, "fermi_level_above_the_conduction_band_bottom_eV": {"300 K": [-0.05, 0.02, 0.16, null], "600 K": [-0.16, -0.03, 0.15, null], "900 K": [-0.29, -0.11, 0.13, null]}, "conductivity_mass_in_electron_masses": {"300 K": [0.47, 0.47, 0.49, null], "600 K": [0.48, 0.48, 0.5, null], "900 K": [0.49, 0.49, 0.51, null]}, "seebeck_mass_in_electron_masses": {"300 K": [0.46, 0.46, 0.46, null], "600 K": [0.46, 0.46, 0.47, null], "900 K": [0.46, 0.46, 0.47, null]}, "highest_power_factor_over_relaxation_time_1e10_W_per_m_K2_s": {"300 K": 2.8, "600 K": 7.8, "900 K": 14}, "doping_at_that_power_factor_per_cm3": {"300 K": 3e+19, "600 K": 7e+19, "900 K": 1e+20}, "seebeck_coefficient_at_that_power_factor_microvolt_per_K": {"300 K": -129, "600 K": -136, "900 K": -138}, "gap_of_these_bands_eV": 7.97}, "ground_state": {"method": "r²SCAN", "program": "dft", "energy_above_hull_meV_per_atom": 0, "magnetic_order": "none"}, "notes_on_the_results": {"notes": ["The bands have a gap of 7.97 eV, against a gap of 7.98 eV without spin–orbit coupling.", "Within 0.3 eV of their bottom, the conduction bands have minima at Γ (one valley).", "The sums count the calculated bands' states within 1.2 eV of the band edges, with BoltzTraP2's limit on the Fermi function's argument (fd._FD_XMAX) set to 60. For the second set, our script finds the mean squared velocity at each energy in bins of 0.005 meV, on up to eight randomly shifted k-meshes.", "BoltzTraP2 interpolated the bands from 170 k-points that symmetry leaves distinct, and misses further points near the edges by about 1 meV. The crystal's lattice planes lie up to 10.0 Å apart, so each k-point near a band edge was put on a line of 12 across the zone, at right angles to those planes. As a check, the sums were repeated with lines of half as many, and with a Fourier series that is smoother from one line to the next, each time with other random shifts. That changes the given tables of Seebeck coefficients and conductivities by 4% or less, with a coefficient's size taken as at least 86 μV/K and at most 500.", "A null Seebeck coefficient at one doping is where the Fermi level would lie over 0.5 eV beyond the gap, which wasn't calculated."]}, "run_times": {"this_property": ["r²SCAN+SOC single point with band energies, 3 runs (20 atoms, 32 k-points): from 10 s (bands at 16 k-points) to 39 s (bands at 56 k-points) on 16 vCPUs, summing to 66 s.", "r²SCAN+SOC single point with band energies (20 atoms, 32 k-points, bands at 106 k-points): 5.0 min on 16 vCPUs (Intel Xeon).", "BoltzTraP2, band interpolation and Boltzmann transport, 3 runs (20 atoms, 27 bands): from 38 s to 40 s (both of those: 170 irreducible k-points) on 4 vCPUs (AMD EPYC), summing to 1.9 min.", "BoltzTraP2, band interpolation and search for valleys (20 atoms, 27 bands, 70 irreducible k-points): 3 s on 4 vCPUs (Intel Xeon).", "Together these used 1.8 vCPU-hours."]}}